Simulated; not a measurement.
{"formula": "MgMnCrS4", "space_group": "C2/c", "property": "band gap and magnetic moments under pressure", "method": {"name": "r²SCAN, from cells of slightly less and more volume with the shape and atoms relaxed, at 0 K", "program": "dft", "known_error": "In our tests of r²SCAN on nine mostly stiff crystals without moments, the gap's dE/d ln V was on average 1.0 eV from the measured one and its dE/dP 7 meV per GPa, though a soft crystal's error per GPa can be many times that, and those tests say nothing of a magnet's slopes."}, "notes": ["The remaining notes are on the crystal's structure and ground state.", "r²SCAN can choose the wrong magnetic order, or give one to a crystal that really has none."], "caution": "The crystal's structure or ground state is in some doubt; see the notes after the results.", "values": {"gap_slope_with_pressure_meV_per_GPa": -24.7, "gap_slope_with_log_volume_eV": 1.96, "least_direct_gap_slope_with_log_volume_eV": 1.85, "log_moment_slope_with_log_volume": 0.35, "hydrostatic_bulk_modulus_GPa": 79.2}, "structure": {"cell": {"a": 9.916, "b": 10.181, "c": 7.207, "beta": 132.79}, "sites": [["Mg", "4e", 0, 0.378, 0.25], ["Mn", "4c", 0.25, 0.25, 0], ["Cr", "4a", 0, 0, 0], ["S", "8f", 0.0087, 0.2366, 0.99], ["S", "8f", 0.224, 0.0123, 0.9604]], "relaxed_in": "r²SCAN", "starting_structure": "a calculated one from the Materials Project"}, "ground_state": {"method": "r²SCAN", "program": "dft", "energy_above_hull_meV_per_atom": 46, "band_gap_eV": 0.11, "magnetic_order": "antiferromagnetic"}, "notes_on_the_results": {"notes": ["With 1% less and more volume (steps of 0.01 in ln V), and the shape and atoms relaxed, in the same magnetic order, the pressure changes by +0.81 and −0.78 GPa, which is a bulk modulus of 79.2 GPa. Each 1% of volume changes a by 0.42%, b by 0.22% and c by 0.38%, and the angles too.", "The r²SCAN gap changes by −21 meV when squeezed and by +18 meV when stretched, so dE/d ln V is 1.96 eV and dE/dP is −24.7 meV per GPa.", "The least direct gap changes by −20 meV when squeezed and by +17 meV when stretched, so its dE/d ln V is 1.85 eV and its dE/dP is −23.4 meV per GPa.", "The integral of the spin density's size, which is 1.08 μB per atom, changes by −0.35% when squeezed and by +0.36% when stretched, so d ln m/d ln V is 0.35.", "The remaining notes are on the crystal's structure and ground state.", "The crystal's relaxation began in space group Imma with 14 atoms in the primitive cell, and didn't keep that symmetry.", "Against the structure on which the magnetic orders were first compared, the lowest one's relaxation strains the crystal by up to 4.0% and shifts atoms by up to 0.11 Å.", "Calculated moments can open a gap as narrow as this crystal's in one that is really a metal, as r²SCAN's do in TaSe₂, though a real gap may also be wider."]}, "run_times": {"this_property": ["r²SCAN relaxation in a fixed cell, 9 runs (14 atoms, 144 k-points, spin-polarised): from 19 s (1 step) to 52 s (4 steps) on 16 vCPUs (AMD EPYC), summing to 5.1 min.", "r²SCAN single point with band energies, 3 runs (14 atoms, 144 k-points, bands at 254 k-points, spin-polarised): 30 to 47 s each on 16 vCPUs (AMD EPYC), summing to 2.1 min.", "Together these used 1.9 vCPU-hours."]}}